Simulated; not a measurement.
{"formula": "Sr2SnSe5", "space_group": "P2_12_12", "property": "orbital make-up of the electronic states", "method": {"name": "r²SCAN+rVV10, with Löwdin's projections of the states", "program": "our DFT code", "known_error": "In our tests on 61 crystals, our DFT code and VASP agreed within 0.05 eV on a centre and 1 point on a share nine times in ten, but another choice of orbitals often changes a share by 10 to 60% of itself, and typically moves a centre by 0.1 eV, or by 0.3 for an early metal's d and 0.7 for a metal's p."}, "notes": ["Our DFT code projects the states on free atoms' orbitals, made orthogonal by Löwdin's method, and our own script averages over energy, so counts and shares are approximate.", "A shell's centre is the mean energy of the middle 80% of its filled states, over all its element's atoms, and its marks are the means around their 10% and 90% points. Its count includes its share of the bonds, so a formally empty shell has one too.", "Energies are from the valence-band top, and states are counted down to −17 eV. A shell may have gaps between its marks, so its centre is a mean and needn't be a level. Weight in a distant band can pull a mark far out, and the centre too.", "The shares of the highest filled and the lowest empty state are means over any states that are degenerate with them. Those within 0.3 eV can differ, since a flatter band nearby can outweigh that state.", "The rest of the states lies in shells that aren't named, such as most elements' outer s, or in no orbital, as between the atoms. Most metals' empty p shells aren't projected on, so their neighbours' counts and shares take in part of that weight.", "The empty d shell of Sr is projected on for the shares, and not for the counts.", "The d shell of Sr is wide enough to take in part of the neighbours' states, so its weight in the filled states can be too high.", "These states are calculated without spin–orbit coupling, which would split Se 4p and Sn 5p.", "The remaining notes are on the crystal's structure and ground state.", "The gap in r²SCAN+rVV10 is typically 20 to 30% too narrow, by our tests."], "values": {"filled_shells": {"Sn 5s": {"electrons_per_atom": 1.3, "centre_eV": -7.47, "lower_mark_eV": -12.8, "upper_mark_eV": -5.3}, "Sn 5p": {"electrons_per_atom": 2.0, "centre_eV": null, "lower_mark_eV": null, "upper_mark_eV": -1.7}, "Se 4p": {"electrons_per_atom": 4.8, "centre_eV": -1.82, "lower_mark_eV": -4.5, "upper_mark_eV": -0.4}}, "shares_within_0.3_eV_of_the_valence_band_top_percent": {"Se 4p": 90, "Sr 4d": 7, "Sn 5p": 1, "the rest": 3}, "shares_within_0.3_eV_of_the_conduction_band_bottom_percent": {"Se 4p": 51, "Sn 5s": 26, "Sr 4d": 7, "Sn 5p": 5, "the rest": 11}, "shares_of_the_highest_filled_state_percent": {"Se 4p": 91, "Sr 4d": 6, "Sn 5p": 1, "the rest": 2}, "shares_of_the_lowest_empty_state_percent": {"Se 4p": 48, "Sn 5s": 26, "Sr 4d": 7, "Sn 5p": 5, "the rest": 15}}, "structure": {"cell": {"a": 12.113, "b": 16.569, "c": 8.609}, "sites": [["Sr", "4c", 0.1154, 0.1786, 0.2555], ["Sr", "4c", 0.1185, 0.1793, 0.758], ["Sr", "4c", 0.2461, 0.4305, 0.2426], ["Sr", "4c", 0.2484, 0.4292, 0.74], ["Sn", "4c", 0.0529, 0.6051, 0.5068], ["Sn", "4c", 0.09, 0.672, 0.9859], ["Se", "2a", 0, 0, 0.3462], ["Se", "2a", 0, 0, 0.8393], ["Se", "2b", 0, 0.5, 0.2789], ["Se", "2b", 0, 0.5, 0.727], ["Se", "4c", 0.0574, 0.8904, 0.5117], ["Se", "4c", 0.061, 0.8917, 0.0104], ["Se", "4c", 0.1208, 0.3255, 0.9954], ["Se", "4c", 0.1314, 0.3186, 0.4949], ["Se", "4c", 0.1267, 0.736, 0.7183], ["Se", "4c", 0.1317, 0.7488, 0.2328], ["Se", "4c", 0.2418, 0.0726, 0.5133], ["Se", "4c", 0.2462, 0.5697, 0.9875]], "relaxed_in": "r²SCAN+rVV10", "starting_structure": "a measured one from the Crystallography Open Database"}, "ground_state": {"method": "r²SCAN+rVV10", "program": "our DFT code", "energy_above_hull_meV_per_atom": 0, "magnetic_order": "none"}, "notes_on_the_results": {"notes": ["Part of Sn 5p lies far down, among the s bands, which pull its lower mark down to −12.1 eV, and can pull its centre too, which comes out at −4.90 eV, so neither is given as a value."]}, "run_times": {"this_property": ["Our DFT code, r²SCAN+rVV10 single point with density of states, 2 runs (64 atoms, 3×3×3 k-mesh, 140-point k-mesh for the density of states): 35 to 46 min each on 16 vCPUs (Intel Xeon).", "Of these, the runs added for the analysis of the shells (methods run: r²SCAN+rVV10) used 9.4 vCPU-hours.", "Of these, the runs added for the analysis of the band edges (methods run: r²SCAN+rVV10) used 12 vCPU-hours.", "A calculation may also rest on runs that weren't added for it."]}}